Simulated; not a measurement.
{"formula": "Li3BN2", "space_group": "P2_1/c", "property": "elastic stiffness", "method": {"name": "r²SCAN, from the stresses under strains of about 1% with the atoms relaxed, at 0 K", "program": "dft", "known_error": "In our tests of r²SCAN on semiconductors and insulators without moments, the bulk modulus was typically 6% from the measured one (167 crystals), and the shear modulus 4%, mostly too high (57)."}, "notes": ["The constants are the independent ones, in Voigt's notation, with x along a and y in the plane of a and b.", "The first three moduli are a polycrystal's, as Hill's means of Reuss's and Voigt's bounds, and they give the sound speeds and the Debye temperature. The hydrostatic bulk modulus is a single crystal's, in the limit of zero pressure. The minimum conductivity is Cahill's estimate of what vibrations alone would carry in the same solid fully disordered, at high temperature, and isn't the crystal's.", "An elastically stable crystal can still have unstable vibrations.", "The remaining notes are on the crystal's structure and ground state.", "The gap in r²SCAN is typically 20 to 30% too narrow, by our tests."], "caution": "Some of these results are doubtful; see the notes after them.", "structure": {"cell": {"a": 5.105, "b": 7.039, "c": 6.722, "beta": 112.85}, "sites": [["Li", "4e", 0.2428, 0.2078, 0.3136], ["Li", "4e", 0.2487, 0.5126, 0.1247], ["Li", "4e", 0.2503, 0.5167, 0.5012], ["B", "4e", 0.2851, 0.6803, 0.8239], ["N", "4e", 0.0652, 0.5618, 0.7813], ["N", "4e", 0.4938, 0.2032, 0.1338]], "relaxed_in": "r²SCAN", "starting_structure": "a calculated one from the Materials Project"}, "values": {"bulk_modulus_GPa": 65.6, "shear_modulus_GPa": 37.1, "young_modulus_GPa": 93.6, "poisson_ratio": 0.26, "elastically_stable": true, "elastic_constants_GPa": {"C11": 148, "C12": 58.8, "C13": 31.6, "C22": 82.6, "C23": 38.1, "C33": 118, "C44": 45.2, "C55": 35.0, "C66": 60.3, "C15": 25.4, "C25": -7.6, "C35": -4.2, "C46": 12.2}, "density_g_per_cm3": 1.78, "hydrostatic_bulk_modulus_GPa": 63.8, "bulk_modulus_bounds_GPa": [63.8, 67.4], "shear_modulus_bounds_GPa": [31.3, 42.8], "universal_anisotropy_index": 1.9, "bulk_over_shear_modulus": 1.77, "young_moduli_along_x_y_z_GPa": [78.4, 45.4, 100], "linear_compressibilities_along_x_y_z_per_TPa": [2.27, 8.14, 5.25], "longitudinal_sound_speed_km_per_s": 8.04, "transverse_sound_speed_km_per_s": 4.56, "mean_sound_speed_km_per_s": 5.07, "debye_temperature_K": 719, "minimum_lattice_thermal_conductivity_W_per_m_K": 2.2}, "measured": ["Measured: density 1.737 g/cm³ (β, monoclinic, calculated from X-ray cell).", "Measured: density 1.74 g/cm³ (β, monoclinic, experimental density)."], "ground_state": {"method": "r²SCAN", "program": "dft", "energy_above_hull_meV_per_atom": 0, "magnetic_order": "none"}, "notes_on_the_results": {"notes": ["The crystal is so anisotropic that its polycrystal's shear modulus, and what follows from that, is only a rough guide."]}, "run_times": {"this_property": ["r²SCAN relaxation in a fixed cell for the elastic constants, 7 runs (24 atoms, 80 k-points): from 7 s (4 steps) to 19 s (5 steps) on 16 vCPUs (AMD EPYC), summing to 78 s.", "r²SCAN relaxation in a fixed cell for the elastic constants, 2 runs (24 atoms, 80 k-points): 16 s (4 steps) and 17 s (2 steps) on 4 vCPUs.", "Together these used 23 vCPU-minutes."]}}